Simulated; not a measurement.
{"formula": "Sc2S3", "space_group": "C2/m", "property": "point defect", "of": {"defect": "Sc vacancy", "site": ["Sc", "2d", 0, 0.5, 0.5]}, "method": {"name": "HSE06 supercell at one k-point, with the atoms held where r²SCAN left them after a search in PBEsol, and corrected for its size", "program": "VASP 6.6.1, with our DFT code for the band gap and the permittivities, and pydefect 0.10.1 for the correction"}, "notes": ["At a charge of −1 or above, the vacancy's holes can bond the anions around it in many ways. So further starting structures brought those anions together, or moved one towards the empty site. The most promising new structures, if any, were also relaxed in r²SCAN, and count where it finds them clearly lower. A still lower one isn't ruled out.", "Only the nearest neighbours are listed, so longer bonds may be left out.", "The remaining notes are on the crystal's structure and ground state.", "The gap in r²SCAN is typically 20 to 30% too narrow, by our tests."], "caution": "Some of these results are doubtful; see the notes after them.", "structure": {"cell": {"a": 6.404, "b": 11.076, "c": 6.37, "beta": 109.55}, "sites": [["Sc", "2a", 0, 0, 0], ["Sc", "2d", 0, 0.5, 0.5], ["Sc", "4g", 0, 0.3328, 0], ["S", "4i", 0.2622, 0, 0.7556], ["S", "8j", 0.2487, 0.338, 0.7595]], "relaxed_in": "r²SCAN", "starting_structure": "a calculated one from the Materials Project"}, "values": {"host_band_gap_eV": 1.92, "stable_charges": [1, -1, -3], "transition_levels": [{"charges": "+1/-1", "above_valence_band_eV": 0.76, "below_conduction_band_eV": 1.15}, {"charges": "-1/-3", "above_valence_band_eV": 0.86, "below_conduction_band_eV": 1.06}]}, "ground_state": {"method": "r²SCAN", "program": "our DFT code", "energy_above_hull_meV_per_atom": 0, "magnetic_order": "none"}, "notes_on_the_results": {"notes": ["Charges from +1 to −3 were calculated, in a supercell of 50 atoms whose images lie 10.4 Å apart. There, at one mean-value k-point, away from Γ, VASP relaxed 28 defect structures with PBEsol, and then, with r²SCAN, the best at each charge that the defect held. A relaxation stops, often at its first step in the second functional, once it is predicted to gain under 4 meV more in the first or 8 meV in the second, and that gain is counted. One that runs out of steps may have up to 50 meV left. The size correction (after Kumagai and Oba) uses a static permittivity of 20 to 22 by axis. Of three sites it is on the one that is lowest at a charge of −3, by 0.63 and 0.63 eV in PBEsol. Its other charges were started only there, and on another site its levels may differ.", "VASP then ran HSE06 on five of the defect's structures and on the perfect cell, with the atoms held. Those are the states that were stable in r²SCAN or might become so, and the hybrid hasn't tested any other charge. The valence-band top is the perfect cell's highest level, moved by r²SCAN's step from its k-point to the true top, and the gap of 1.9 eV is HSE06's by our DFT code.", "As the Fermi level rises through the gap, the defect's charge goes from +1 to −1, then −3. (+1/−1) lies 0.76 eV above the valence-band top and 1.15 eV below the conduction-band bottom. It takes more than one electron at once (negative U), and there the charge 0 lies 0.33 eV higher. (−1/−3) lies 0.86 eV above the valence-band top and 1.06 eV below the conduction-band bottom. It takes more than one electron at once (negative U), and there the charge −2 lies 0.45 eV higher.", "Counting from the valence-band top, the study from r²SCAN's energies, in the same gap, has (+1/−1) at 0.68 eV; (−1/−3) at 0.70 eV.", "At a charge of −3, its 6 nearest S (at first 2.59 Å away) move about 0.1 Å outwards. At a charge of −1, its 6 nearest S (at first 2.59 Å away) move by up to 0.2 Å outwards and 0.8 Å inwards, and two S have formed a bond of 2.09 Å. At a charge of +1, one S atom nearby moves 2.1 Å towards the site, and then has 2 S at 2.08 Å.", "Another form of this crystal is 4 meV per atom lower, so this one may be unstable to a distortion that this supercell can't hold."], "on_the_method": {"known_error": "This sort of defect wasn't checked systematically, but donors' levels deeper than 0.1 eV were 0.3 eV from measured ones on average, and anion vacancies' 0.5 eV."}}, "run_times": {"this_property": ["Our DFT code, r²SCAN single point (10 atoms, 36 k-points): 8 s on 4 vCPUs (AMD EPYC).", "Our DFT code, HSE06 single point with band energies (10 atoms, 80 k-points, bands at 2 k-points): 86 s on 16 vCPUs (AMD EPYC).", "Our DFT code, r²SCAN single point with band energies (10 atoms, 100 k-points, bands at 4 k-points): 8 s on 4 vCPUs (AMD EPYC).", "Our DFT code, r²SCAN DFPT Γ-point phonons, permittivity and Born charges with their ground state (10 atoms, 80 k-points, further k-points of its own for the field's response): 44 s on 16 vCPUs (AMD EPYC).", "pydefect, finite-size charge corrections, 39 runs: 2 to 4 s each on 4 vCPUs, summing to 98 s.", "Its runs, timed or not, include those on the perfect crystal, and the semilocal search for the defect's structures."]}}